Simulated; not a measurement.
{"formula": "BiMnVO5", "space_group": "P-1", "property": "core-level binding energy in X-ray photoemission", "of": {"line": "V 2p3/2"}, "method": {"name": "HSE06 without the valence electrons' spin–orbit coupling, with a core electron taken out of one atom in a supercell of 64 atoms, and the valence electrons relaxed (ΔSCF)", "program": "dft", "known_error": "In our tests without moments, this calculation in HSE06 put 15 measured lines of elements past Ti too low by 0.4 to 2.8 eV, so only differences between one element's crystals should be set against measurements."}, "notes": ["The spins were started in the crystal's antiferromagnetic order, but without its U.", "Counted from the valence band's top, an energy tells as much of that top as of the atom's charge, and a spectrum that is counted from the Fermi level would lie higher.", "The energies are the calculation's own, with no measured line to set their scale. In the supercell, the DFT code's search for a lower state of the electrons was off. Satellites, vibrations and surfaces are left out.", "The remaining notes are on the crystal's structure and ground state.", "In our tests on oxides, the gap in r²SCAN with a U missed measured ones by 0.5 eV on average, and was about as often too wide as too narrow.", "r²SCAN+U can choose the wrong magnetic order, or give one to a crystal that really has none."], "values": {"binding_energy_from_the_valence_band_top_eV": 514.59, "counted_from": "the valence band's top"}, "structure": {"cell": {"a": 5.371, "b": 6.926, "c": 7.005, "alpha": 109.93, "beta": 107.81, "gamma": 96.54}, "sites": [["Bi", "2i", 0.0987, 0.2582, 0.0351], ["Mn", "2i", 0.3275, 0.868, 0.7252], ["V", "2i", 0.341, 0.3195, 0.6152], ["O", "2i", 0.0916, 0.2828, 0.3714], ["O", "2i", 0.2229, 0.1602, 0.7293], ["O", "2i", 0.2636, 0.9994, 0.0506], ["O", "2i", 0.3818, 0.7438, 0.4253], ["O", "2i", 0.4311, 0.5851, 0.7892]], "relaxed_in": "r²SCAN+U (U = 1.7 eV on Mn and 1 eV on V)", "starting_structure": "a calculated one from the Materials Project"}, "ground_state": {"method": "r²SCAN+U", "program": "dft", "energy_above_hull_meV_per_atom": 0, "magnetic_order": "antiferromagnetic"}, "notes_on_the_results": {"notes": ["The same calculation in plain r²SCAN gives 517.75 eV. Part of that difference is the core's own, and alike in all of the element's crystals.", "The hole leaves the supercell charged. The DFT code adds 0.41 eV for its periodic images, with the electrons' permittivity of 4.6 to 5.5 that it gives in PBEsol+U."]}, "run_times": {"this_property": ["HSE06 single point (32 atoms, 16 k-points, spin-polarised): 63 s on 16 vCPUs (AMD EPYC).", "PBEsol+U DFPT permittivity and Born charges with their ground state (32 atoms, 48 k-points, further k-points of its own for the field's response, spin-polarised): 2.7 min on 16 vCPUs (AMD EPYC).", "pydefect, image-charge correction: 2 s on 4 vCPUs (AMD EPYC).", "HSE06 ΔSCF core-level binding energy from a ground state and a core-hole run (64 atoms, 8 k-points, spin-polarised): 2.5 h on 32 vCPUs (AMD EPYC).", "r²SCAN+U single point (32 atoms, 16 k-points, spin-polarised): 10 s on 16 vCPUs (AMD EPYC).", "r²SCAN single point (32 atoms, 16 k-points, spin-polarised): 11 s on 16 vCPUs (Intel Xeon).", "r²SCAN ΔSCF core-level binding energy from a ground state and a core-hole run (64 atoms, 8 k-points, spin-polarised): 3.5 min on 16 vCPUs (AMD EPYC).", "Together these used 81 vCPU-hours."]}}